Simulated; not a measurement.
{"formula": "HfTeS", "space_group": "P3m1", "property": "relaxed structure and formation energy", "method": {"name": "r²SCAN+rVV10", "program": "dft", "known_error": "On layered crystals in our tests, it missed measured formation enthalpies by 0.08 eV per atom and volumes by 1.9% on average. Its competing phases and elements may have used one too. Put on one zero, their energies agreed within 0.13 meV per atom in nine of ten, but about one magnetic run in fifty ended in another state."}, "notes": ["A learned potential took the relaxation's first steps, and DFT finished it. No distortion of lower symmetry was looked for, except any that an order of spins or orbitals brings, so the crystal may be unstable against one.", "The hull is built from a list of measured and predicted phases of these elements, in the same method. Most of those were relaxed by a learned potential and then loosely by DFT, which in a few left the potential's cell as it was.", "In our tests the cohesive energies of 22 transition metals missed by 0.4 eV per atom on average, and a compound carries its elements' errors in proportion.", "The formation energy is relative to hcp Hf, trigonal Te and orthorhombic S₈.", "Our list of phases has no other structure of this formula, so none was compared.", "The relaxed crystal is itself among the listed phases, one from the Materials Project."], "caution": "Some of these results are doubtful; see the notes after them.", "structure": {"cell": {"a": 3.799, "c": 6.372}, "sites": [["Hf", "1a", 0, 0, 0], ["Te", "1b", "1/3", "2/3", 0.2933], ["S", "1c", "2/3", "1/3", 0.7976]], "relaxed_in": "r²SCAN+rVV10", "before_relaxation": {"source": "a calculated one from the Materials Project", "space_group": "P3m1", "cell": {"a": 3.815, "c": 6.606}, "sites": [["Hf", "1a", 0, 0, 0], ["Te", "1b", "1/3", "2/3", 0.2824], ["S", "1c", "2/3", "1/3", 0.8071]]}}, "values": {"formation_energy_eV_per_atom": -1.373, "energy_above_hull_meV_per_atom": 20, "cohesive_energy_eV_per_atom": 5.46, "band_gap_eV": 0.0, "states_at_fermi_level_per_eV_per_atom": 0.04, "unenhanced_sommerfeld_coefficient_mJ_per_K2_per_mol_of_atoms": 0.09, "density_g_per_cm3": 7.05, "volume_Å3_per_atom": 26.55, "magnetic_order": "none", "formation_energy_with_spin_orbit_eV_per_atom": -1.37, "band_gap_with_spin_orbit_eV": 0.0, "states_at_fermi_level_with_spin_orbit_per_eV_per_atom": null, "dimensions_of_bonding": 2, "is_polar": true, "nearest_neighbours_Å": {"Hf–S": 2.54, "Hf–Te": 2.88}, "neighbours": {"Hf": "3 S at 2.54 Å and 3 Te at 2.88 Å [HfS₃Te₃ octahedron, angles 82 to 97°]", "Te": "3 Hf at 2.88 Å", "S": "3 Hf at 2.54 Å"}, "shortest_distances_of_other_pairs_Å": {"Hf–Hf": 3.8}, "lowest_mixture_of_other_formulas": [{"formula": "HfS2", "space_group": "P-3m1", "share_of_atoms": 0.5, "formation_energy_eV_per_atom": -1.806, "structure_is_from": "the Materials Project"}, {"formula": "HfTe2", "space_group": "P-3m1", "share_of_atoms": 0.5, "formation_energy_eV_per_atom": -0.981, "structure_is_from": "the Materials Project"}], "energy_above_that_mixture_meV_per_atom": 20}, "notes_on_the_results": {"notes": ["The values with spin–orbit coupling rest on a further run, with no atom moved. All the others leave it out. The states vary steeply with energy near the Fermi level, so their average can be far from the density at that level itself.", "The states at the Fermi level are averaged over about 0.1 eV. Its bands overlap so little that this average may be what gives it most of them, so they and the Sommerfeld coefficient are only rough.", "Through its 3 Te and 3 S, Hf shares edges with 6 Hf.", "The strongest bonds, judged by their lengths, form layers, and the shortest contact between those is Te–S at 3.89 Å.", "No lower state came from starting with parallel spins.", "Any gap is under 0.05 eV, as the valence and conduction bands touch or nearly do.", "With spin–orbit coupling it has no gap, as the valence and conduction bands overlap by at least 0.19 eV.", "Its bands, in r²SCAN+rVV10, touch or overlap only slightly, and that functional can close a real gap."]}, "run_times": {"relaxation_and_ground_state": ["r²SCAN+rVV10 single point, 4 runs (3 atoms): from 7 s (450 k-points, light settings) to 14 s (144 k-points, spin-polarised) on 4 vCPUs, summing to 37 s.", "r²SCAN+rVV10 relaxation, 3 runs (3 atoms): from 9 s (576 k-points, 5 steps) to 32 s (3,300 k-points, 4 steps) on 4 vCPUs, summing to 51 s.", "r²SCAN+rVV10 single point with band energies, 2 runs (3 atoms, 648 k-points): 12 s (bands at 324 k-points) and 28 s (bands at 26 k-points) on 4 vCPUs.", "r²SCAN+rVV10 single point with band energies (3 atoms, 648 k-points, bands at 1,119 k-points): 20 s on 16 vCPUs (AMD EPYC).", "r²SCAN+rVV10 single point with density of states (3 atoms, 2,025 k-points): 18 s on 4 vCPUs (AMD EPYC 9R45).", "r²SCAN+rVV10+SOC single point with density of states (3 atoms, 2,025 k-points): 43 s on 4 vCPUs (Intel Xeon 6975P-C).", "r²SCAN+rVV10+SOC single point with band energies (3 atoms, 2,025 k-points, bands at 9 k-points): 52 s on 4 vCPUs (Intel Xeon 6975P-C).", "Together these used 21 vCPU-minutes."]}}